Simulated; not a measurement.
{"formula": "Ir2HfSn", "space_group": "P6_3/mmc", "property": "relaxed structure and formation energy", "method": {"name": "r²SCAN", "program": "dft", "known_error": "On alloys and other crystals with few anions or none in our tests, it missed measured formation enthalpies by 0.05 eV per atom and volumes by 1.5% on average. Its competing phases and elements may have used any of our builds. Put on one zero, their energies agreed within 0.13 meV per atom in nine of ten, but about one magnetic run in fifty ended in another state."}, "notes": ["A learned potential took the relaxation's first steps, and DFT finished it. No distortion of lower symmetry was looked for, except any that an order of spins or orbitals brings, so the crystal may be unstable against one.", "The values with spin–orbit coupling rest on a further run, with no atom moved. All the others leave it out.", "The hull is built from a list of measured and predicted phases of these elements, in the same method. Most of those were relaxed by a learned potential and then loosely by DFT, which in a few left the potential's cell as it was.", "In our tests the cohesive energies of 22 transition metals missed by 0.4 eV per atom on average, and a compound carries its elements' errors in proportion.", "The states at the Fermi level are averaged over about 0.1 eV.", "The formation energy is relative to fcc Ir, hcp Hf and grey Sn.", "r²SCAN puts grey tin, the reference for Sn, about 0.1 eV per atom too far below white tin, the metal (against the real difference in Mehl et al., arXiv:2010.07168). So a metal's formation energy can be about 0.1 eV too high for each Sn atom, as our fit to measured intermetallics also finds, with a wide scatter. That changes its energy above the hull only where elemental Sn is a competing phase."], "values": {"formation_energy_eV_per_atom": -0.646, "energy_above_hull_meV_per_atom": 139, "cohesive_energy_eV_per_atom": 6.61, "band_gap_eV": 0.0, "states_at_fermi_level_per_eV_per_atom": 0.62, "unenhanced_sommerfeld_coefficient_mJ_per_K2_per_mol_of_atoms": 1.46, "density_g_per_cm3": 15.7, "volume_Å3_per_atom": 18.02, "magnetic_order": "none", "formation_energy_with_spin_orbit_eV_per_atom": -0.639, "band_gap_with_spin_orbit_eV": 0.0, "states_at_fermi_level_with_spin_orbit_per_eV_per_atom": 0.58, "dimensions_of_bonding": 3, "is_polar": false, "nearest_neighbours_Å": {"Ir–Sn": 2.66, "Ir–Hf": 2.86}, "neighbours": {"Hf": "8 Ir (6 at 2.86 and 2 at 3.01 Å) and 6 Sn at 3.33 Å", "Ir": "3 Sn at 2.66 Å, 4 Ir (1 at 2.66 and 3 at 3.04 Å) and 4 Hf (3 at 2.86 and 1 at 3.01 Å)", "Sn": "6 Ir at 2.66 Å and 6 Hf at 3.33 Å"}, "lowest_mixture_of_other_formulas": [{"formula": "Hf2Ir5Sn", "space_group": "Pbam", "share_of_atoms": 0.471, "formation_energy_eV_per_atom": -0.828, "structure_is_by_analogy": true}, {"formula": "Hf3Ir4Sn3", "space_group": "P3m1", "share_of_atoms": 0.441, "formation_energy_eV_per_atom": -0.835, "structure_is_from": "our own calculations"}, {"formula": "IrSn2", "space_group": "Fm-3m", "share_of_atoms": 0.088, "formation_energy_eV_per_atom": -0.298, "structure_is_from": "the Materials Project"}], "energy_above_that_mixture_meV_per_atom": 139}, "structure": {"cell": {"a": 4.377, "c": 8.693}, "sites": [["Hf", "2c", "1/3", "2/3", 0.25], ["Ir", "4f", "1/3", "2/3", 0.5967], ["Sn", "2a", 0, 0, 0]], "relaxed_in": "r²SCAN", "before_relaxation": {"source": "a guess, made by putting other elements into a known structure and scaling its cell", "space_group": "P6_3/mmc", "cell": {"a": 4.344, "c": 8.834}, "sites": [["Hf", "2c", "1/3", "2/3", 0.25], ["Ir", "4f", "1/3", "2/3", 0.5843], ["Sn", "2a", 0, 0, 0]]}}, "notes_on_the_results": {"notes": ["Another structure of this formula, one built by analogy with a form of Rh₂HfSn, in space group Fm-3m, lies 117 meV per atom above the crystal.", "No lower state came from starting with parallel or opposed spins."]}, "run_times": {"relaxation_and_ground_state": ["The learned potential PET-MAD, first guess at the structure, which DFT may not use (8 atoms): 12 s on 4 vCPUs (AMD EPYC).", "r²SCAN single point, 9 runs (8 atoms): from 8 s (256 k-points, light settings) to 19 s (256 k-points, spin-polarised, light settings) on 4 vCPUs (AMD EPYC), summing to 1.9 min.", "r²SCAN single point, 2 runs (16 atoms, 128 k-points, spin-polarised, light settings): 16 to 18 s each on 16 vCPUs (AMD EPYC).", "r²SCAN relaxation (8 atoms, 405 k-points, 5 steps): 21 s on 4 vCPUs (AMD EPYC).", "r²SCAN single point with band energies (8 atoms, 405 k-points, bands at 147 k-points): 16 s on 4 vCPUs (AMD EPYC).", "r²SCAN single point with density of states (8 atoms, 196 k-points, 1,568-point k-mesh for the density of states): 18 s on 4 vCPUs (AMD EPYC).", "r²SCAN+SOC single point with density of states (8 atoms, 196 k-points, 1,568-point k-mesh for the density of states): 18 s on 16 vCPUs (AMD EPYC).", "Together these used 26 vCPU-minutes."]}}